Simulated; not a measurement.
{"formula": "HfTi3Rh6", "space_group": "P2_1/m", "property": "plasma frequency and Fermi velocity", "method": {"name": "r²SCAN", "program": "The DFT code and BoltzTraP2 26.3.1", "known_error": "In our tests on 28 metals, its plasma frequencies missed the measured ones by 13% in the median and were mostly too high, most of all in the magnets Fe and FeSn, at 1.7 and 2.6 times the measured."}, "notes": ["BoltzTraP2 interpolated the bands from 3856 irreducible k-points. The sums over the Fermi surface are at 300 K, without spin–orbit coupling. The plasma frequency is Drude's, unscreened. All electrons are taken to have one mean free path λ, which isn't calculated. Correlations that make electrons heavier are left out."], "structure": {"cell": {"a": 8.12, "b": 4.082, "c": 9.063, "beta": 96.53}, "sites": [["Hf", "2e", 0.0607, 0.25, 0.3787], ["Ti", "2e", 0.2448, 0.25, 0.0467], ["Ti", "2e", 0.4395, 0.25, 0.6044], ["Ti", "2e", 0.6622, 0.25, 0.1769], ["Rh", "2e", 0.1687, 0.25, 0.7236], ["Rh", "2e", 0.3885, 0.25, 0.3178], ["Rh", "2e", 0.5275, 0.25, 0.8941], ["Rh", "2e", 0.736, 0.25, 0.4843], ["Rh", "2e", 0.8403, 0.25, 0.7912], ["Rh", "2e", 0.9356, 0.25, 0.0863]], "relaxed_in": "r²SCAN", "starting_structure": "a calculated one from the Alexandria database"}, "values": {"plasma_frequency_eV": 2.66, "rms_fermi_velocity_1e5_m_per_s": 2.64, "resistivity_times_mean_free_path_1e-16_ohm_m2": 20.4, "lowest_plasma_frequency_eV": 2.46, "highest_plasma_frequency_eV": 2.8, "resistivity_times_mean_free_path_along_best_axis_1e-16_ohm_m2": 18.0, "resistivity_times_mean_free_path_along_worst_axis_1e-16_ohm_m2": 24.4}, "ground_state": {"method": "r²SCAN", "program": "dft", "energy_above_hull_meV_per_atom": 29, "magnetic_order": "none"}, "notes_on_the_results": {"notes": ["The plasma frequency is 2.80 eV at 3° from a, 2.70 at 3° from the normal to the ab plane and 2.46 along b, with a root mean square of 2.66. On their own k-mesh, these sums have 0.58 states per eV and atom at the Fermi level.", "The resistivity times λ is 18.0 × 10⁻¹⁶ Ω m² along a, 19.7 normal to the ab plane and 24.4 along b, with a harmonic mean of 20.4."]}, "run_times": {"this_property": ["r²SCAN single point with band energies, 17 runs (20 atoms, 150 k-points): from 34 s (bands at 72 k-points) to 2.1 min (bands at 320 k-points) on 16 vCPUs, summing to 23 min.", "BoltzTraP2, band interpolation and Boltzmann transport, 4 runs (20 atoms, 11 bands): from 3 s (72 irreducible k-points) to 9 s (1,392 irreducible k-points) on 4 vCPUs (Intel Xeon), summing to 19 s.", "BoltzTraP2, band interpolation and Boltzmann transport (20 atoms, 11 bands, 3,856 irreducible k-points): 69 s on 32 vCPUs (AMD EPYC).", "Together these used 6.8 vCPU-hours."]}}